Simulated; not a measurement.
{"fragment": "SiH", "formula": "SiH", "face": "ScSi(010)", "about": "Part of a network of reactions for the thermal atomic layer deposition of ScSi on itself. The slab was cut from the crystal at rev-vdW-DF2's lattice (a = 3.975, b = 9.870, c = 3.658 Å), and is 7.6 Å thick, with its lowest 50% of atoms held and Sc and Si outermost. In rev-vdW-DF2 it had the lowest surface energy of 26 endings of 9 low-index faces that aren't polar, each in its smallest cell, at chemical potentials midway between those of the film's equilibria with its two neighbouring solids. In rev-vdW-DF2's tests of this slab with Cl, CO and an adatom, a finer k-mesh than the energies' moved an energy of adsorption by up to 0.01 eV (0.6%), a wider cell (where the site was the same) by 0.007 eV (0.3%), and more held layers by 0.02 eV (1.1%), where the percentages are of those energies' mean size. Its low work function can bring the program's warning of density in the vacuum, but 7.5 Å more vacuum moved the energies of HN(CH₃)₂, CH₃ and Br by at most 0.001 eV (0.1% of their binding).", "method": "Plane-wave PAW DFT. rev-vdW-DF2 made the structures and vibrations, from starts that learned potentials proposed, and r²SCAN+rVV10, optB88-vdW and RPBE are single points on those structures. optB88-vdW is close kin to rev-vdW-DF2, so their agreement shows little, and RPBE has no dispersion, so it binds large fragments too weakly. A star marks what is adsorbed. Each fragment is alone in its cell on a clean face, where a film that grows is crowded and rough. Energies are electronic, with no zero-point energy unless they say so. The slab is Sc32Si32, with its lowest 32 atoms held, in a cell of 1.16 nm² by 22.5 Å, with a dipole correction. Its k-mesh is 2×2 shifted for structures and 3×3 for energies, which are extrapolated from a Gaussian smearing of 0.2 eV. Each energy had a search for lower electronic states. rev-vdW-DF2's also tested for a magnet, and the other methods have spin only where it found one. Free molecules and solids were relaxed in rev-vdW-DF2 too, in cells and meshes of their own, and each method has one cutoff for them and the slab. Atoms count as bonded within 1.22 times the sum of their covalent radii plus 0.1 Å, and hollows of different stacking aren't told apart. Wavenumbers are with the slab held still, so by the reduced mass the stretch of a bond to one of its atoms is too low, by up to about half where that atom is much the lighter.", "search": "The learned potential PET-MAD relaxed 32 starts, which were made by docking it at random sites. It then tried 16 changes to the lowest. Another learned potential relaxed 48 more starts. DFT relaxed 2 of the proposed structures.", "known_errors": ["Against 9 binding energies of H, O and small molecules on Ru, Rh and Ir, derived from measurements, the mean absolute error was 0.33 eV (29% of the mean size) in rev-vdW-DF2, 0.49 (43%) in r²SCAN+rVV10, 0.33 (29%) in optB88-vdW and 0.29 (25%) in RPBE. In rev-vdW-DF2, all of them were too strong. RPBE's error is mostly that of NH₃ and two alkanes, which it binds too weakly or not at all. In rev-vdW-DF2, 7 differences between them of over 0.2 eV (0.61 on average) were 25% off, and 100% had the right sign. So rev-vdW-DF2 missed our pass mark (0.2 eV and 25%, with differences under 50% off and 85% right in sign). Trends between faces are barely tested. No measured case had a halogen, a precursor or a large ligand, or was on Mo or a compound.", "A random 75 early fragments were searched again, about three times as hard and from another seed. In rev-vdW-DF2 that found a state over 0.1 eV lower (3% of a mean formation energy) in 6 of them, by at most 0.8 eV. The larger ones among them had had about 50 to 65 starts on PET-MAD, where later ones have 112."], "formation_energy_eV": {"reaction": "SiH4(g) → SiH* + 1.5 H2(g)", "rev-vdW-DF2": -0.84, "r²SCAN+rVV10": -0.85, "optB88-vdW": -0.78, "RPBE": -0.56, "range": "0.29 eV, 38% of their mean size (0.07 eV without RPBE)", "signs": "agree"}, "in_rev-vdW-DF2": {"bonded": "Si to 4 Sc and 1 Si", "bonds_to_the_slab_Å": {"Si1–Si(s)": [2.32], "Si1–Sc(s)": [2.87, 2.87, 3.08, 3.08]}, "own_bonds_Å": {"Si1–H2": 1.63}, "bader_charge_e": -0.91, "bader_charges_e": {"Si1": -0.21, "H2": -0.7}, "work_function_eV": {"clean": 2.93, "with_it": 3.4}, "d_band_centre_of_the_bonded_atoms_when_clean_eV": 1.38, "largest_move_of_a_slab_atom_Å": 0.35, "wavenumbers_cm-1": "161 171 302 490 610 1449", "poses_and_their_eV_above_it_on_the_structures_mesh": [["Si to 4 Sc and 1 Si", 0.0], ["Si to 4 Sc and 1 Si", 0.04]], "structure_Å": "Si1 0.00 0.00 1.55; H2 1.19 -1.11 1.57; Si(s) 0.13 -0.12 -0.77; Sc(s) -0.04 2.48 0.09; Sc(s) -2.47 -0.17 0.09; Sc(s) 0.35 -2.69 0.09; Sc(s) 2.71 -0.12 0.09"}, "run_times": ["a search for a fragment's poses with the learned potential PET-MAD (66 atoms): 77 s on 16 vCPUs (Intel Xeon).", "relaxations with a learned potential, and not DFT (66 atoms): 5 s on one shared H100.", "rev-vdW-DF2 relaxation of a slab, 3 runs (64 to 66 atoms): 28 to 145 s each on 16 vCPUs (AMD EPYC, Intel Xeon).", "rev-vdW-DF2 single point on a slab, with a search for lower electronic states, 3 runs (64 to 66 atoms): 38 to 732 s each on 16 vCPUs (AMD EPYC, Intel Xeon).", "r²SCAN+rVV10 single point on a slab, with a search for lower electronic states, 2 runs (64 to 66 atoms): 94 to 267 s each on 16 vCPUs (AMD EPYC, Intel Xeon).", "optB88-vdW single point on a slab, with a search for lower electronic states, 2 runs (64 to 66 atoms): 41 to 47 s each on 16 vCPUs (AMD EPYC).", "RPBE single point on a slab, with a search for lower electronic states, 2 runs (64 to 66 atoms): 60 to 109 s each on 16 vCPUs (AMD EPYC, Intel Xeon).", "rev-vdW-DF2 force constants of an adsorbate by finite differences in the DFT code (66 atoms): 476 s on 16 vCPUs (Intel Xeon)."]}